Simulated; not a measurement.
{"formula": "ZnCr2S4", "space_group": "Fd-3m", "property": "relaxed structure and ground state", "method": {"name": "LAK", "program": "VASP 6.6.1", "in_general": "The crystal is relaxed with density functional theory in VASP, a plane-wave PAW code, using LAK, a meta-GGA functional, with spin. DFT starts from a learned potential's guess (PET-MAD or PET-OMat) where that lies near the starting structure, and from the starting structure too where the guess goes far. A few collinear magnetic orders are tried wherever a moment survives, and the relaxation keeps the starting symmetry unless such an order lowers it. All this is at 0 K, for perfectly ordered crystals, without zero-point energy, spin–orbit coupling, a Hubbard U or long-range dispersion forces. VASP gives the energies, forces and stresses, and our own optimiser moves the atoms and the cell, with the stress corrected for the finite cutoff."}, "values": {"volume_Å3_per_atom": 18.59, "density_g_per_cm3": 3.8, "formation_energy_eV_per_atom": -1.123, "band_gap_eV": 1.41, "least_direct_gap_eV": 1.49, "magnetic_order": "ferromagnetic", "net_spin_moment_μB_per_formula_unit": 6.0, "largest_atomic_spin_moment_μB": 2.81}, "structure": {"origin_choice": 2, "cell": {"a": 10.134}, "sites": [["Zn", "8a", 0.125, 0.125, 0.125], ["Cr", "16d", 0.5, 0.5, 0.5], ["S", "32e", 0.2597, 0.2597, 0.2597]], "relaxed_in": "LAK", "starting_structure": "a measured one from the Crystallography Open Database", "before_relaxation": {"space_group": "Fd-3m", "origin_choice": 2, "cell": {"a": 9.974}, "sites": [["Zn", "8a", 0.125, 0.125, 0.125], ["Cr", "16d", 0.5, 0.5, 0.5], ["S", "32e", 0.2596, 0.2596, 0.2596]]}}, "measured": ["Measured at an unlisted temperature: a = 9.974 Å (Wittlinger et al., Physics and Chemistry of Minerals, 1997; COD 9006521). The relaxed volume is 4.9% larger. In the measured cell, the relaxed fractional coordinates put every atom within 0.01 Å of its measured place."], "notes_on_the_results": {"notes": ["Relaxed ZnCr₂S₄: space group Fd-3m, 14 atoms in the primitive cell, 18.59 Å³ per atom, 3.80 g/cm³", "Neighbours: Zn has 4 S at 2.36 Å [ZnS₄ tetrahedron]. Cr has 6 S at 2.44 Å [CrS₆ octahedron, angles 85 to 95°]. S has 1 Zn at 2.36 Å and 3 Cr at 2.44 Å. The shortest Cr–Cr distance is 3.58 Å.", "Formation energy: −1.123 eV per atom, from hcp Zn (space group P6_3/mmc), antiferromagnetic bcc Cr (space group Im-3m) and orthorhombic S₈ (space group Fddd).", "Magnetism: ferromagnetic, with a net moment of 6.00 μB per formula unit (μ₀M = 0.537 T). The moments within atomic spheres, whose radii are about 0.4 of each atom's shortest bond and so grow with it, are Cr 2.81, S −0.06 μB.", "This is the lowest state found from six collinear starts. On the structure relaxed from parallel spins, rougher runs with fewer k-points give the states these energies in meV per Cr, by the share of Cr–Cr pairs that are opposed: parallel, 0; 1/4 at 3.58 Å and half at 6.21 Å, +4.7; 1/3 at 3.58 Å and 2/3 at 6.21 Å, +6.0; 2/3 at 3.58 Å and 1/3 at 6.21 Å, +18.8. With each relaxed and with the full k-points, the best other state lies 5.0 meV per Cr higher. The gap depends on that small lead: on the k-points of the final runs in LAK, the opposed order at +5.0 meV per Cr has a gap about 0.6 eV wider than this one's. The list leaves out further states, from +24 up.", "Band gap (LAK): 1.41 eV, from the top of the valence bands at a point near k = (0.25, 0.25, 0) in the majority spin to the bottom of the conduction bands at Γ in the other. At their nearest, the two edges' k-points lie 0.22 Å⁻¹ apart. The least direct gap within one spin is 1.49 eV, at Γ. Here k is in the reciprocal axes of the conventional cell."]}, "run_times": {"this_calculation": ["VASP, LAK single point, 10 runs: from 94 s (14 atoms, 16 k-points, light settings) to 8.6 min (28 atoms, 8 k-points, spin-polarised, light settings) on 4 vCPUs (AMD EPYC), summing to 52 min.", "VASP, LAK single point (28 atoms, 64 k-points, spin-polarised): 18 min on 16 vCPUs (Intel Xeon).", "The learned potential PET-OMat, finite-difference Hessian to precondition DFT's relaxation, 2 runs: 13 s (14 atoms) and 13 s (28 atoms) on 4 vCPUs (AMD EPYC).", "VASP, LAK relaxation, 2 runs (spin-polarised, 4 steps): 8.8 min (14 atoms, 3×3×3 k-mesh) and 30 min (28 atoms, 16 k-points) on 16 vCPUs (AMD EPYC).", "VASP, LAK single point with band energies (14 atoms, 128 k-points, bands at 30 k-points, spin-polarised): 11 min on 16 vCPUs (Intel Xeon).", "Together these used 21 vCPU-hours."]}}